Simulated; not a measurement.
{"formula": "La3Cu4Si4", "space_group": "Immm", "property": "relaxed structure and formation energy", "method": {"name": "r²SCAN", "program": "dft", "known_error": "On alloys and other crystals with few anions or none in our tests, it missed measured formation enthalpies by 0.05 eV per atom and volumes by 1.5% on average. Its competing phases and elements may have used any of our builds. Put on one zero, their energies agreed within 0.13 meV per atom in nine of ten, but about one magnetic run in fifty ended in another state."}, "notes": ["A learned potential took the relaxation's first steps, and DFT finished it. No distortion of lower symmetry was looked for, except any that an order of spins or orbitals brings, so the crystal may be unstable against one.", "The hull is built from a list of measured and predicted phases of these elements, in the same method. Most of those were relaxed by a learned potential and then loosely by DFT, which in a few left the potential's cell as it was.", "In our tests the cohesive energies of 22 transition metals missed by 0.4 eV per atom on average, and a compound carries its elements' errors in proportion.", "The states at the Fermi level are averaged over about 0.1 eV.", "A label such as La1 counts that element's sites, in the structure's order.", "The formation energy is relative to double hcp La, fcc Cu and diamond Si."], "caution": "Some of these results are doubtful; see the notes after them.", "values": {"formation_energy_eV_per_atom": -0.652, "energy_above_hull_meV_per_atom": 0, "cohesive_energy_eV_per_atom": 4.84, "band_gap_eV": 0.0, "states_at_fermi_level_per_eV_per_atom": 0.39, "unenhanced_sommerfeld_coefficient_mJ_per_K2_per_mol_of_atoms": 0.93, "density_g_per_cm3": 6.09, "volume_Å3_per_atom": 19.4, "magnetic_order": "none", "dimensions_of_bonding": 3, "is_polar": false, "nearest_neighbours_Å": {"Cu–Si": 2.37, "La–Cu": 3.12}, "neighbours": {"La1": "4 Cu at 3.16 Å and 8 Si at 3.23 Å", "La2": "8 Cu (2 at 3.12, 2 at 3.16 and 4 at 3.27 Å) and 6 Si (4 at 3.18 and 2 at 3.24 Å) [1 more Si at 3.57 Å]", "Cu1": "4 Si (2 at 2.44 and 2 at 2.47 Å), 4 Cu at 2.99 Å and 4 La (2 at 3.12 and 2 at 3.16 Å)", "Cu2": "3 Si (2 at 2.37 and 1 at 2.39 Å) and 6 La (2 at 3.16 and 4 at 3.27 Å)", "Si1": "2 Cu at 2.37 Å, 1 Si at 2.43 Å and 6 La (4 at 3.23 and 2 at 3.24 Å)", "Si2": "5 Cu (1 at 2.39, 2 at 2.44 and 2 at 2.47 Å) and 4 La at 3.18 Å [1 more La at 3.57 Å]"}, "lowest_mixture_of_other_formulas": [{"formula": "La2Cu3Si3", "space_group": "Amm2", "share_of_atoms": 0.727, "formation_energy_eV_per_atom": -0.638, "structure_is_by_analogy": true}, {"formula": "LaCuSi", "space_group": "P6_3/mmc", "share_of_atoms": 0.273, "formation_energy_eV_per_atom": -0.669, "structure_is_from": "the Materials Project"}], "energy_above_that_mixture_meV_per_atom": -6}, "structure": {"cell": {"a": 4.189, "b": 4.272, "c": 23.859}, "sites": [["La", "2a", 0, 0, 0], ["La", "4j", 0.5, 0, 0.1527], ["Cu", "4i", 0, 0, 0.2498], ["Cu", "4j", 0.5, 0, 0.4025], ["Si", "4i", 0, 0, 0.4492], ["Si", "4j", 0.5, 0, 0.3025]], "relaxed_in": "r²SCAN", "before_relaxation": {"source": "a calculated one from the Alexandria database", "space_group": "Immm", "cell": {"a": 4.204, "b": 4.266, "c": 23.938}, "sites": [["La", "2a", 0, 0, 0], ["La", "4j", 0.5, 0, 0.1519], ["Cu", "4i", 0, 0, 0.2494], ["Cu", "4j", 0.5, 0, 0.4026], ["Si", "4i", 0, 0, 0.4493], ["Si", "4j", 0.5, 0, 0.3028]]}}, "notes_on_the_results": {"notes": ["Learned potentials relaxed some other structures of this formula and put them higher, and DFT didn't calculate them, so one may still be lower.", "The relaxed crystal is itself among the listed phases, one from Alexandria.", "No lower state came from starting with parallel or opposed spins."]}, "run_times": {"relaxation_and_ground_state": ["The learned potential PET-MAD, first guess at the structure, which DFT may not use (11 atoms): 13 s on 4 vCPUs (Intel Xeon).", "r²SCAN single point, 7 runs (11 atoms): from 9 s (144 k-points, light settings) to 23 s (144 k-points, spin-polarised, light settings) on 4 vCPUs (AMD EPYC), summing to 1.9 min.", "r²SCAN single point, 5 runs: from 12 s (11 atoms, 480 k-points) to 24 s (22 atoms, 72 k-points, spin-polarised, light settings) on 16 vCPUs (AMD EPYC), summing to 99 s.", "r²SCAN relaxation (11 atoms, 200 k-points, 5 steps): 10 s on 16 vCPUs (AMD EPYC).", "r²SCAN single point with band energies (11 atoms, 200 k-points, bands at 186 k-points): 17 s on 16 vCPUs (AMD EPYC).", "Together these used 42 vCPU-minutes."]}}